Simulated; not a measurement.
{"formula": "Ca2Mg", "space_group": "Cmcm", "property": "relaxed structure and formation energy", "method": {"name": "r²SCAN", "program": "dft", "known_error": "On alloys and other crystals with few anions or none in our tests, it missed measured formation enthalpies by 0.05 eV per atom and volumes by 1.5% on average. Its competing phases and elements may have used any of our builds. Put on one zero, their energies agreed within 0.13 meV per atom in nine of ten, but about one magnetic run in fifty ended in another state."}, "notes": ["The hull is built from a list of measured and predicted phases of these elements, in the same method. Most of those were relaxed by a learned potential and then loosely by DFT, which in a few left the potential's cell as it was.", "The states at the Fermi level are averaged over about 0.1 eV.", "A label such as Ca1 counts that element's sites, in the structure's order.", "The formation energy is relative to fcc Ca and hcp Mg."], "caution": "Some of these results are doubtful; see the notes after them.", "values": {"formation_energy_eV_per_atom": -0.023, "energy_above_hull_meV_per_atom": 43, "cohesive_energy_eV_per_atom": 1.98, "band_gap_eV": 0.0, "states_at_fermi_level_per_eV_per_atom": 0.88, "unenhanced_sommerfeld_coefficient_mJ_per_K2_per_mol_of_atoms": 2.07, "density_g_per_cm3": 1.64, "volume_Å3_per_atom": 35.3, "magnetic_order": "ferromagnetic", "kind_of_order_is_decided_in_this_method": false, "net_moment_μB_per_formula_unit": 0.16, "dimensions_of_bonding": 3, "is_polar": false, "nearest_neighbours_Å": {"Ca–Mg": 3.41}, "neighbours": {"Ca1": "6 Mg (2 at 3.41 and 4 at 3.56 Å) and 6 Ca (2 at 3.89, 2 at 3.98 and 2 at 4.03 Å)", "Ca2": "2 Mg at 3.43 Å and 10 Ca at 3.67 to 4.03 Å [anticuboctahedron]", "Mg": "8 Ca (2 at 3.41, 2 at 3.43 and 4 at 3.56 Å)"}, "shortest_distances_of_other_pairs_Å": {"Mg–Mg": 3.87}, "lowest_mixture_of_other_formulas": [{"formula": "CaMg2", "space_group": "P6_3/mmc", "share_of_atoms": 0.5, "formation_energy_eV_per_atom": -0.131, "structure_is_from": "the Materials Project"}, {"formula": "Ca", "share_of_atoms": 0.5}], "energy_above_that_mixture_meV_per_atom": 43}, "structure": {"cell": {"a": 3.984, "b": 18.115, "c": 5.871}, "sites": [["Ca", "4c", 0, 0.083, 0.25], ["Ca", "4c", 0, 0.7763, 0.25], ["Mg", "4c", 0, 0.4303, 0.25]], "relaxed_in": "r²SCAN", "before_relaxation": {"source": "a calculated one from the Materials Project", "space_group": "Cmcm", "cell": {"a": 3.926, "b": 18.323, "c": 5.896}, "sites": [["Ca", "4c", 0, 0.0853, 0.25], ["Ca", "4c", 0, 0.7795, 0.25], ["Mg", "4c", 0, 0.4334, 0.25]]}}, "notes_on_the_results": {"notes": ["DFT reaches this structure both by itself and after a learned potential has taken the relaxation's first steps. No distortion of lower symmetry was looked for, except any that an order of spins or orbitals brings, so the crystal may be unstable against one.", "Another structure of this formula, one from the Materials Project in space group I4/mmm, lies 25 meV per atom below the crystal. That structure has a formation energy of −0.048 eV per atom and 35.2 Å³ per atom, and is listed with 6 atoms in its primitive cell. On its own mesh of k-points, that structure's gap is zero in r²SCAN.", "The magnetic order is undecided, since a rougher run with opposed spins, which are slight within the atomic spheres, ended near or below parallel spins and wasn't followed up. DFT often gives a metal weak moments that the real one lacks, so this one's may not be real."]}, "run_times": {"relaxation_and_ground_state": ["The learned potential PET-MAD, first guess at the structure, which DFT may not use (6 atoms): 10 s on 4 vCPUs (AMD EPYC).", "r²SCAN single point, 10 runs: from 12 s (6 atoms, 162 k-points, light settings) to 53 s (6 atoms, 162 k-points, spin-polarised, light settings) on 4 vCPUs (Intel Xeon), summing to 4.9 min.", "r²SCAN single point, 3 runs (12 atoms, spin-polarised, light settings): from 5 s to 8 s (both of those: 80 k-points) on 16 vCPUs (AMD EPYC), summing to 19 s.", "r²SCAN relaxation, 3 runs (6 atoms): from 12 s (450 k-points, 10 steps) to 25 s (450 k-points, spin-polarised, 6 steps) on 16 vCPUs (AMD EPYC), summing to 52 s.", "r²SCAN relaxation (6 atoms, 80 k-points, spin-polarised, 2 steps): 34 s on 4 vCPUs (Intel Xeon).", "r²SCAN single point with band energies (6 atoms, 450 k-points, bands at 186 k-points, spin-polarised): 22 s on 16 vCPUs (Intel Xeon).", "Together these used 47 vCPU-minutes."]}}